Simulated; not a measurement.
{"formula": "K2Zn(CN)4", "space_group": "Fd-3m", "property": "the elastic constants, and the bulk, shear and Young's moduli", "method": {"name": "small strains, starting from the crystal as relaxed in revTPSS", "program": "VASP 6.6.1", "run_in": "revTPSS", "as_run": ["VASP strained the relaxed crystal, in revTPSS."], "in_general": "The cell is strained slightly along each independent direction, its atoms are relaxed, and the elastic constants are read from the stresses, in the ground state's own method and magnetic order. The moduli are Hill's means for a dense polycrystal at 0 K. They say how a perfect crystal gives at first, and nothing of when it yields or breaks. Our DFT code, VASP or ABINIT gives the forces and stresses, and our own scripts fit the constants to them. Outside our DFT code they also relax the atoms, and they correct VASP's stress for its cutoff."}, "notes": ["VASP strained the relaxed crystal, in revTPSS."], "values": {"bulk_modulus_in_GPa": 15, "shear_modulus_in_GPa": 5, "Young's_modulus_in_GPa": 13}, "structure": {"origin_choice": 2, "cell": {"a": 12.687}, "sites": [["K", "16c", 0, 0, 0], ["Zn", "8b", 0.375, 0.375, 0.375], ["C", "32e", 0.2834, 0.2834, 0.2834], ["N", "32e", 0.2302, 0.2302, 0.2302]], "relaxed_in": "revTPSS", "starting_structure": "a calculated one from the Materials Project"}, "notes_on_the_results": {"notes": ["Elastic constants in GPa (atoms relaxed under strains of about 1%): C₁₁ = 23.1, C₁₂ = 11.3, C₄₄ = 4.0.", "A polycrystal, by Hill's mean: bulk modulus 15.3 GPa, shear modulus 4.7 GPa, Young's modulus 12.8 GPa, Poisson's ratio 0.36."]}, "run_times": {"this_calculation": ["The learned potential PET-OMat, finite-difference Hessian to precondition DFT's relaxation, 3 runs (22 atoms): 7 to 14 s each on 4 vCPUs (AMD EPYC), summing to 33 s.", "VASP, revTPSS relaxation in a fixed cell for the elastic constants, 3 runs (22 atoms, 4×4×4 k-mesh): from 3.8 min (1 step) to 26 min (5 steps) on 16 vCPUs, summing to 51 min.", "Together these used 14 vCPU-hours."]}}